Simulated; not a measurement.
{"formula": "Sr2BiRhO6", "space_group": "C2/m", "property": "refractive index and optical absorption", "method": {"name": "r²SCAN by independent particles, moved to HSE06's gap, without excitons, local fields, phonons or spin–orbit coupling", "program": "dft"}, "notes": ["The onsets share the error of HSE06's gap. In our tests on 13 compounds of Ru, Rh or Os without moments, to which it gave under 2.3 eV, HSE06's gap was always wider than the measured one, by 0.35 eV on average.", "Coordinates of k are in the reciprocal axes of the conventional cell."], "caution": "Some of these results are doubtful; see the notes after them.", "values": {"refractive_index_at_long_wavelengths": 3.17, "electronic_permittivity": 10.0, "refractive_index_at_589_nm": 3.15, "refractive_index_at_589_nm_by_polarisation": {"along b": 2.69, "at 10° from c": 3.12, "at 46° from a": 3.62}, "birefringence_at_long_wavelengths": 0.289, "birefringence_at_589_nm": 0.928, "abbe_number": null, "onset_of_direct_absorption_at_1_per_μm_eV": 1.38, "onset_above_band_gap_eV": 0.41, "onset_of_direct_absorption_at_10_per_μm_eV": 1.52, "direct_absorption_at_589_nm_per_μm": 59, "efficiency_of_an_ideal_solar_cell_0.5_μm_thick_by_direct_absorption_percent": 22.0}, "structure": {"cell": {"a": 9.889, "b": 5.708, "c": 5.858, "beta": 125.34}, "sites": [["Sr", "4i", 0.2459, 0, 0.7351], ["Bi", "2a", 0, 0, 0], ["Rh", "2d", 0, 0.5, 0.5], ["O", "4i", 0.2575, 0, 0.1673], ["O", "8j", 0.053, 0.2551, 0.3087]], "relaxed_in": "r²SCAN", "starting_structure": "a calculated one, made by putting other elements into a structure from the Materials Project or the Crystallography Open Database and relaxing it with the learned potential PET-OMat"}, "ground_state": {"method": "r²SCAN", "program": "dft", "energy_above_hull_meV_per_atom": 38, "magnetic_order": "none"}, "notes_on_the_results": {"notes": ["The shift to HSE06's gap, of 0.93 eV, is probably set by d or f levels. It would then be false for the other transitions, and this spectrum far from the real one.", "Every transition is moved up by 0.93 eV, which makes the least direct gap 1.17 eV, as in HSE06. The band gap in HSE06 is 0.97 eV, and without phonons nothing is absorbed between the two.", "The transition across r²SCAN's least direct gap, at a point near k = (0.01, 0.45, −0.5), is forbidden or nearly so: its Kane energy 2|p|²/m is under 0.01 eV. The first transition at that point whose mean Kane energy is 1 eV or more lies 2.90 eV higher.", "Some polarisation reaches 1 per μm at 1.21 eV, and at 1.44 eV all of them do, a spread of 0.23 eV. The first polarisation lies along c and the last nearly perpendicular to the bc plane, 82° apart. In between, the strongest absorption falls back to 0.59 per μm, at 1.33 eV.", "Up to 8 eV, the mean ε₂, smoothed, has peaks of 19 at 1.9 eV, 8.2 at 3.7 eV, 5.1 at 5.6 eV and 4.0 at 6.9 eV.", "Light of 589 nm lies above the direct gap, so the index there is the real part of a complex one, which we haven't tested and which can change fast with the wavelength. The mean index doesn't rise from 656 nm to 486, where it is 4.18 and 0.98, so it has no Abbe number.", "Sunlight (AM1.5G) offers 50.0 mA/cm² above the band gap of 0.97 eV, of which a film 500 nm thick on a mirror, with no reflection at its front, absorbs 35.6 by direct transitions. With only the radiative loss of a perfect absorber with that gap, a film's efficiency would be 22.0%. That is as uncertain as the absorption near the edge.", "The shift exceeds the gap that it corrects, so the strength of the absorption near the edge is uncertain. If p, d or f levels of Bi form a band edge, spin–orbit coupling mixes them, which can brighten a weak or forbidden transition, though not one that parity forbids, and can shrink the spread between polarisations.", "Spin–orbit coupling, which is left out, widens the band gap by 0.05 eV, but hardly changes the least direct one.", "The remaining notes are on the crystal's structure and ground state.", "In r²SCAN, a gap as narrow as this crystal's is often half the real one, or less."], "on_the_method": {"known_error": "In our test on pyrite, in which so large a shift was set by d levels, this method put the edge of absorption over 1 eV too high."}}, "run_times": {"this_property": ["HSE06 single point with band energies (10 atoms, 5×5×5 k-mesh, bands at 8 k-points): 23 s on 16 vCPUs (AMD EPYC).", "HSE06 single point (10 atoms, 5×5×5 k-mesh): 35 s on 16 vCPUs (AMD EPYC).", "r²SCAN single point with independent-particle optics, 2 runs (10 atoms, 6×6×6 k-mesh): 17 s (1 k-point for the optics, 28 empty bands) and 12 min (45 empty bands) on 4 vCPUs (AMD EPYC).", "Together these used 65 vCPU-minutes."]}}